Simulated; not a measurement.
{"formula": "Sc2MgMnC", "space_group": "P4/mmm", "property": "electric field gradients and quadrupole couplings", "method": {"name": "r²SCAN", "program": "dft", "known_error": "In our tests on 74 crystals, none a known magnet or with a U, 83 quadrupole couplings lay typically 10% from the measured ones, but small ones can be far off, and in four salts with nearly degenerate d orbitals Fe's Mössbauer splittings were mostly 1.6 to 3 times too large."}, "notes": ["The gradients are for atoms at rest. Vzz is the tensor's principal value of largest size. A coupling is the size of eQVzz/h, for the isotope's tabulated quadrupole moment Q (Stone, IAEA, INDC(NDS)-0833, 2021).", "The gradients are those of the magnetic state, whose order, uneven filling of the orbitals or slight distortion can give a site a gradient or an asymmetry that the structure's symmetry forbids. Where it makes a site's atoms differ, the largest is given. An NQR line leaves out the hyperfine field of that order, which would split it.", "The remaining notes are on the crystal's structure and ground state.", "r²SCAN can give a metal moments that are too large, or that the real one lacks, and can choose the wrong order."], "caution": "Some of these results are doubtful; see the notes after them.", "structure": {"cell": {"a": 4.616, "c": 3.992}, "sites": [["Sc", "2e", 0, 0.5, 0.5], ["Mg", "1a", 0, 0, 0], ["Mn", "1c", 0.5, 0.5, 0], ["C", "1d", 0.5, 0.5, 0.5]], "relaxed_in": "r²SCAN", "starting_structure": "a calculated one from the Alexandria database"}, "values": {"sites": {"Sc": {"Vzz_1e21_V_per_m2": -8.35, "asymmetry": 0.2, "Vzz_axis": "at right angles to c (towards a neighbouring C)", "isotope": "45Sc", "quadrupole_coupling_size_MHz": 44.4, "highest_NQR_line_MHz": 9.48}, "Mg": {"Vzz_1e21_V_per_m2": -0.32, "asymmetry": 0.0, "isotope": "25Mg", "quadrupole_coupling_size_MHz": 1.54, "highest_NQR_line_MHz": 0.463}, "Mn": {"Vzz_1e21_V_per_m2": -12.5, "asymmetry": 0.0, "isotope": "55Mn", "quadrupole_coupling_size_MHz": 99.8, "highest_NQR_line_MHz": 29.9}, "C": {"Vzz_1e21_V_per_m2": -0.34, "asymmetry": 0.0}}}, "ground_state": {"method": "r²SCAN", "program": "dft", "energy_above_hull_meV_per_atom": 23, "magnetic_order": "antiferromagnetic"}, "notes_on_the_results": {"notes": ["At Mg, Mn and C, a coarser mesh of k-points may change the gradient by up to a quarter, or by 0.04 × 10²¹ V/m² where it is small."]}, "run_times": {"this_property": ["r²SCAN single point with electric field gradients, 2 runs (10 atoms, spin-polarised): 22 s (1,152 k-points) and 27 s (2,268 k-points) on 16 vCPUs (AMD EPYC)."]}}